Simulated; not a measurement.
{"formula": "K2AlP2S7", "space_group": "C2/m", "property": "electric field gradients and quadrupole couplings", "method": {"name": "r²SCAN+rVV10", "program": "dft", "known_error": "In our tests on 74 crystals, 83 quadrupole couplings of various elements lay typically 10% from the measured ones, and within 25% four times in five, though small ones can be far off."}, "notes": ["The gradients are for atoms at rest. Vzz is the tensor's principal value of largest size. A coupling is the size of eQVzz/h, for the isotope's tabulated quadrupole moment Q (Stone, IAEA, INDC(NDS)-0833, 2021). A site's number counts its element's sites in the structure's order.", "The remaining notes are on the crystal's structure and ground state.", "The gap in r²SCAN+rVV10 is typically 20 to 30% too narrow, by our tests."], "caution": "Some of these results are doubtful; see the notes after them.", "values": {"sites": {"K": {"Vzz_1e21_V_per_m2": 0.51, "asymmetry": 0.05, "isotope": "39K", "quadrupole_coupling_size_MHz": 0.738, "highest_NQR_line_MHz": 0.369}, "Al": {"Vzz_1e21_V_per_m2": -1.65, "asymmetry": 0.15, "Vzz_axis": "towards a neighbouring S", "isotope": "27Al", "quadrupole_coupling_size_MHz": 5.85, "highest_NQR_line_MHz": 1.75}, "P1": {"Vzz_1e21_V_per_m2": -2.38, "asymmetry": 0.58}, "P2": {"Vzz_1e21_V_per_m2": -2.62, "asymmetry": 0.92}, "S1": {"Vzz_1e21_V_per_m2": 18.8, "asymmetry": 0.21, "isotope": "33S", "quadrupole_coupling_size_MHz": 31.5, "highest_NQR_line_MHz": 15.9}, "S2": {"Vzz_1e21_V_per_m2": 19.2, "asymmetry": 0.12, "isotope": "33S", "quadrupole_coupling_size_MHz": 32.2, "highest_NQR_line_MHz": 16.1}, "S3": {"Vzz_1e21_V_per_m2": 15.3, "asymmetry": 0.14, "isotope": "33S", "quadrupole_coupling_size_MHz": 25.7, "highest_NQR_line_MHz": 12.9}, "S4": {"Vzz_1e21_V_per_m2": 17.5, "asymmetry": 0.5, "isotope": "33S", "quadrupole_coupling_size_MHz": 29.4, "highest_NQR_line_MHz": 15.3}, "S5": {"Vzz_1e21_V_per_m2": 17.5, "asymmetry": 0.71, "isotope": "33S", "quadrupole_coupling_size_MHz": 29.4, "highest_NQR_line_MHz": 15.9}}}, "structure": {"cell": {"a": 14.293, "b": 10.268, "c": 8.432, "beta": 110.07}, "sites": [["K", "8j", 0.1686, 0.2195, 0.66], ["Al", "4g", 0, 0.3158, 0], ["P", "4i", 0.0597, 0, 0.9419], ["P", "4i", 0.3924, 0, 0.6907], ["S", "4i", 0.0053, 0, 0.6922], ["S", "4i", 0.2687, 0, 0.4884], ["S", "4i", 0.3719, 0, 0.9266], ["S", "8j", 0.0268, 0.3328, 0.2925], ["S", "8j", 0.137, 0.1666, 0.0401]], "relaxed_in": "r²SCAN+rVV10", "starting_structure": "a guess, made by putting other elements into another crystal's structure, and relaxing or resizing it with learned potentials"}, "ground_state": {"method": "r²SCAN+rVV10", "program": "dft", "energy_above_hull_meV_per_atom": 0, "magnetic_order": "none"}, "notes_on_the_results": {"notes": ["By Löwdin's projections, Al's p orbital along the axis of Vzz holds 0.58 electrons, and the two across it 0.55 each on average. These counts move charge from anions to cations, so they compare only between sites with like neighbours, and to about 0.03 electron. In our tests an imbalance of under 0.2 electron followed the gradient poorly.", "Where the asymmetry is near 1, Vzz's sign and axis say little."]}, "run_times": {"this_property": ["r²SCAN+rVV10 single point with electric field gradients (24 atoms, 75 k-points): 11 s on 16 vCPUs (AMD EPYC).", "r²SCAN+rVV10 single point (24 atoms, 75 k-points): 15 s on 16 vCPUs (AMD EPYC).", "Together these used 6.9 vCPU-minutes."]}}